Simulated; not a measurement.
{"formula": "La(CO3)F", "space_group": "P-62m", "property": "point defect", "of": {"defect": "Mg on La's site"}, "method": {"name": "HSE06 supercell at one k-point, with the atoms held where r²SCAN left them after a search in PBEsol, and corrected for its size", "program": "VASP 6.6.1, with our DFT code for the band gap and the permittivities, and pydefect 0.10.1 for the correction", "known_error": "Only two deep acceptors' levels were checked, which were 0.06 and 0.13 eV deeper than measured."}, "notes": ["Charges from +1 to −1 were calculated, in a supercell of 108 atoms whose images lie 9.8 Å apart. There, at one mean-value k-point, away from Γ, VASP relaxed eight defect structures with PBEsol, and then, with r²SCAN, the best at each charge that the defect held. A relaxation stops, often at its first step in the second functional, once it is predicted to gain under 4 meV more in the first or 8 meV in the second, and that gain is counted. One that runs out of steps may have up to 50 meV left. The size correction (after Kumagai and Oba) uses a static permittivity of 12.6 to 13.6 by axis.", "The remaining notes are on the crystal's structure and ground state.", "The gap in r²SCAN is typically 20 to 30% too narrow, by our tests."], "caution": "Some of these results are doubtful; see the notes after them.", "values": {"stable_charges": null, "transition_levels": null}, "structure": {"cell": {"a": 7.254, "c": 4.922}, "sites": [["La", "3f", 0.3271, 0, 0], ["C", "3g", 0.6015, 0, 0.5], ["O", "3g", 0.4231, 0, 0.5], ["O", "6i", 0.6853, 0, 0.2715], ["F", "1a", 0, 0, 0], ["F", "2c", "1/3", "2/3", 0]], "relaxed_in": "r²SCAN", "starting_structure": "a calculated one from the Materials Project"}, "ground_state": {"method": "r²SCAN", "program": "our DFT code", "energy_above_hull_meV_per_atom": 0, "magnetic_order": "none"}, "notes_on_the_results": {"notes": ["The perfect crystal gains by a distortion that a defect or a carrier set off in another calculation, so it is probably unstable at 0 K, and these numbers are for the undistorted form.", "VASP then ran HSE06 on two of the defect's structures and on the perfect cell, with the atoms held. Those are the states that were stable in r²SCAN or might become so, and the hybrid hasn't tested any other charge. The valence-band top is the perfect cell's highest level, moved by r²SCAN's step from its k-point to the true top, and the gap of 6.8 eV is HSE06's by our DFT code.", "Its levels in HSE06 aren't settled, since not every run finished soundly.", "Counting from the valence-band top, the study from r²SCAN's energies, in the same gap, has (0/−1) not settled.", "These further numbers aren't settled. HSE06 has only a state at a charge of −1, and so no level."]}, "run_times": {"this_property": ["Our DFT code, r²SCAN single point (18 atoms, 80 k-points): 11 s on 4 vCPUs (AMD EPYC).", "Our DFT code, HSE06 single point with band energies (18 atoms, 36 k-points, bands at 2 k-points): 55 s on 16 vCPUs (AMD EPYC).", "Our DFT code, r²SCAN single point with band energies (18 atoms, 96 k-points, bands at 4 k-points): 11 s on 4 vCPUs (AMD EPYC).", "Our DFT code, r²SCAN DFPT Γ-point phonons, permittivity and Born charges with their ground state (18 atoms, 80 k-points, further k-points of its own for the field's response): 50 s on 16 vCPUs (AMD EPYC).", "pydefect, finite-size charge corrections, 27 runs: 2 to 5 s each on 4 vCPUs, summing to 77 s.", "Its runs, timed or not, include those on the perfect crystal, and the semilocal search for the defect's structures."]}}